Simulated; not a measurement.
{"subject": "A step of wet etching: the B–O bond of B(OH)₂–OSi(OH)₃, attacked in water by H₃O⁺ (hydrolysis), with 2 further water molecules", "context": "The cluster is a free molecule that stands for one site of borosilicate glass, with no lattice to hold it. The etchant is met in acid baths. Clusters and etchants are crossed systematically, so this needn't be a workable etch, and one step's rate isn't a film's etch rate.", "cluster_smiles": "O[Si](O)(O)[O:2][B:1](O)O", "etchant_smiles": "[OH3+:3]", "numbered_atoms": "1 is the centre, 2 leaves it, and 3 or an atom like it attacks. Protons on N, O, S and halogens are free to move, so the names are of the starting forms.", "total_charge": 1, "method": {"search": "A learned potential (OrbMol-v2), with a correction for the solvent that we fitted to DFT, searched at random for the complexes, intermediates and saddles, with protons passing directly or by way of the other molecules. It kept only paths on which the named etchant breaks the named bond, though a water may bind the centre too, and which leave the cluster's other bonds whole. So an attack by another of the molecules, on another bond or on a capping group may be faster. Most of that search ran on a quicker network that we taught to copy the potential, which then refined the lowest. All structures are closed shells, so no path by way of radicals, or of the solid's own electrons and holes, was searched.", "structures_and_vibrations": "B3LYP-D4 in PySCF, in a C-PCM continuum of water with SMD's radii (but at least 2 Å for metals), then converged the lowest candidates, followed each saddle downhill to both its ends by relaxations in short steps, and gave the vibrations, by differences of its forces. Its basis is def2-SVP on H to F, and def2-TZVP on heavier atoms without the main groups' f functions, with diffuse functions on N, chalcogens and halogens. Every structure, vibration and energy here is from DFT or beyond. ", "energies": "Final energies are single points by PySCF, in the def2-TZVPD basis with density fitting, in SMD's continuum of water at 25 °C, with SMD18's radii for Br and I and at least 2 Å for each metal. Elements past Kr have def2's scalar-relativistic core potentials, and there is no other relativity, no spin–orbit coupling and no counterpoise correction. The second continuum is C-PCM, with 1.2 times the van der Waals radii (1.32 Å for H, and at least 2.4 Å for metals) and no surface tensions. The values in a vacuum are on the same structures. There most ions with two or more negative charges don't bind their last electrons, which only the basis holds in. CCSD(T) is a composite estimate of its basis limit in a vacuum, with ωB97M-V's solvation energy added: Hartree–Fock in quadruple zeta, MP2's correlation extrapolated from triple and quadruple zeta (both by PySCF), and Psi4's DLPNO-CCSD(T) less its local MP2 in triple zeta, with its normal cut-offs, but for a tight one on pairs and looser ones on triples. The bases are jun-cc-pV(n+d)Z for H, B to F and Al to Cl, cc-pwCVnZ for the d block, and aug-cc-pwCVnZ less its highest diffuse shell for the heavier p block, with core potentials from Cu on. The d block's outer cores and the heavier p block's d shells are correlated, and other cores are frozen. On 14 small reactions of ours, the local approximation was 0.014 eV (0.6% of their mean size) from canonical CCSD(T) on average, and at most 0.04 eV (3%), and bound every complex a little too weakly. ωB97M-V was repeated in def2-QZVPPD, as a check of the basis. Psi4 repeated ωB97M-V as a second code, with PCMSolver's IEF-PCM on the same spheres, in the median of five tilings. It began from PySCF's orbitals in a small basis, and took from PySCF SMD's surface tensions and any core potentials' integrals.", "charges_and_bond_orders": "Charges, Wiberg's bond orders (both in intrinsic atomic orbitals) and frontier levels are ωB97M-V's in SMD. Atoms are numbered by their lines in that point's own structure, and angles are in degrees.", "free_energies": "A free energy adds to each method's energy the zero-point and thermal terms of a rigid rotor and harmonic oscillator, with Grimme's free-rotor entropy for soft modes, at 1 mol/L. Each state is the lowest arrangement that was found for it, with no symmetry number or entropy of conformers, so values are for one bond. Changes of conformer and of hydrogen bonds, the moves of protons away from an intermediate's centre or within the reactants' and products' complexes, and a metal's uptake of water are all taken to be fast.", "barriers_and_rates": "The barrier is the largest rise in free energy along the path, from the separate reactants, their complex, or any intermediate that is reached before that rise's top. B3LYP-D4, with estimated thermal terms, judges which minima off the path are so reached. But where such a minimum seemed deep enough to raise the barrier, and its way in lay within about 30 kJ/mol of that top, ωB97M-V at 25 °C settles it for all methods. Every method's barrier is along the path that is lowest by ωB97M-V, which needn't be its own lowest. Rates are Eyring's, with no tunnelling or recrossing. The continuum is that of pure water at 25 °C at every temperature, which is a rough stand-in for a hot or concentrated bath, and its own entropy is counted in the energy. Bringing molecules together costs a gas's entropy here, so a barrier from the separate reactants probably grows too fast with temperature, by roughly 15 kJ/mol in 100 K, and these rates give no reliable activation energy."}, "known_errors": "These calculations missed their check against measurements, in every method. On 31 measured rates of molecules in water, ωB97M-V's barriers are 13 kJ/mol (17%) off on average, which is over a hundredfold in rate. It orders 49 of 53 clearly different pairs of molecules' rates rightly, but its differences are about as far off as the measured ones are large. Against 19 etch rates of Si, Ge and their compounds, each taken as one site's barrier, it's 27 kJ/mol (30%) off, and orders only 16 of 21 clear pairs rightly, so it doesn't predict selectivities. Its 22 activation energies are 30 kJ/mol (51%) too low on average. No molecule tested an oxidation, fluoride's attack on Si, or any bond of Si or Ge but Si–O, and nothing tested HfO₂, ZrO₂, a low-k film or any III–V compound but AlN. For four reactions of fluoroborates, ωB97M-V's barriers are 16 kJ/mol (17%) off on average. H₃O⁺ has to stay beside the bond, and one of its own few waters attacks, so its barrier is probably higher than in a bath. Water's own path also runs in such a bath, so a barrier above water's doesn't mean that this etchant slows the step. In our own tests, three new searches in place of the one, with an earlier and less thorough way of following them up, moved 102 barriers by 4 kJ/mol (6%) on average, 13 of them by over 10, and by at most 26. Converging and vibrating the structures again in a triple-zeta basis on every atom moved 21 smaller cases' barriers by 1.2 kJ/mol (1.4%) on average, and by at most 4. The forces leave out the grid's response. Adding it, on a finer grid, moved 34 structures' free energies by 0.3 kJ/mol on average (0.4% of a typical barrier), and by at most 3.", "separate_reactants": {"about": "The zero of every level is the cluster alone at 1 mol/L, and the etchant together with its waters at 1 mol/L, each in the continuum.", "cluster": {"centre": "B2", "centre's_charge": 0.99, "centre's_neighbours": [{"atoms": "B2–O4", "group": "O(Si), which leaves", "length_ang": 1.375, "bond_order": 0.94, "charge": -0.89, "hydrogen_bonds_accepted": 0}, {"atoms": "B2–O1", "group": "OH", "length_ang": 1.367, "bond_order": 1.01, "charge": -0.75, "hydrogen_bonds_accepted": 0, "angle_from_the_leaving_atom": 121}, {"atoms": "B2–O3", "group": "OH", "length_ang": 1.369, "bond_order": 1.0, "charge": -0.75, "hydrogen_bonds_accepted": 0, "angle_from_the_leaving_atom": 119}], "highest_filled_eV": -11.565, "lowest_empty_eV": 0.49}, "etchant_with_its_waters": {"molecules": "H₃O⁺ + 2 H₂O", "highest_filled_eV": -12.399}}, "mechanism": "associative: the centre takes a new group, and the bond breaks afterwards", "lowest_path_found": [{"point": "the reactants' complex", "molecules": "BSiH₅O₆ + H₃O⁺ + 2 H₂O", "free_energy_at_25_C_kJ_per_mol": {"ωB97M-V": 23.3, "PBE0-D3(BJ)": 15.9, "r²SCAN-D4": 18.2, "LC-ωPBE-D3(BJ)": 23.9, "CCSD(T)": 24.6, "ωB97M-V in C-PCM": 20.1}, "energy_without_thermal_terms_by_ωB97M-V_kJ_per_mol": -40.1, "centre": "B6", "centre's_charge": 1.01, "centre's_neighbours": [{"atoms": "B6–O5", "group": "O(Si), which leaves", "length_ang": 1.359, "bond_order": 0.96, "charge": -0.87, "hydrogen_bonds_accepted": 0}, {"atoms": "B6–O7", "group": "OH", "length_ang": 1.363, "bond_order": 1.03, "charge": -0.74, "hydrogen_bonds_accepted": 0, "angle_from_the_leaving_atom": 123}, {"atoms": "B6–O8", "group": "OH", "length_ang": 1.379, "bond_order": 0.95, "charge": -0.7, "hydrogen_bonds_accepted": 1, "angle_from_the_leaving_atom": 118}]}, {"point": "saddle 1", "what": "Between the two ends of its descents, B6–O9 forms.", "unstable_mode_per_cm": "193i", "that_mode_mostly_changes": ["B6–O9"], "free_energy_at_25_C_kJ_per_mol": {"ωB97M-V": 54.0, "PBE0-D3(BJ)": 53.2, "r²SCAN-D4": 52.0, "LC-ωPBE-D3(BJ)": 57.3, "CCSD(T)": 59.2, "ωB97M-V in C-PCM": 54.5}, "energy_without_thermal_terms_by_ωB97M-V_kJ_per_mol": -13.5, "centre": "B6", "centre's_charge": 0.93, "centre's_neighbours": [{"atoms": "B6–O5", "group": "O(Si), which leaves", "length_ang": 1.407, "bond_order": 0.87, "charge": -0.89, "hydrogen_bonds_accepted": 0}, {"atoms": "B6–O7", "group": "OH", "length_ang": 1.422, "bond_order": 0.85, "charge": -0.71, "hydrogen_bonds_accepted": 1, "angle_from_the_leaving_atom": 114}, {"atoms": "B6–O8", "group": "OH", "length_ang": 1.393, "bond_order": 0.95, "charge": -0.76, "hydrogen_bonds_accepted": 0, "angle_from_the_leaving_atom": 119}, {"atoms": "B6–O9", "group": "OH₂", "length_ang": 1.887, "bond_order": 0.33, "charge": -0.65, "hydrogen_bonds_accepted": 1, "angle_from_the_leaving_atom": 100}]}, {"point": "intermediate 1", "what": "an adduct", "molecules": "BSiH₇O₇ + H₃O⁺ + H₂O", "free_energy_at_25_C_kJ_per_mol": {"ωB97M-V": 48.0, "PBE0-D3(BJ)": 43.9, "r²SCAN-D4": 42.5, "LC-ωPBE-D3(BJ)": 45.9, "CCSD(T)": 52.1, "ωB97M-V in C-PCM": 49.7}, "energy_without_thermal_terms_by_ωB97M-V_kJ_per_mol": -13.2, "centre": "B6", "centre's_charge": 0.93, "centre's_neighbours": [{"atoms": "B6–O5", "group": "O(Si), which leaves", "length_ang": 1.422, "bond_order": 0.84, "charge": -0.89, "hydrogen_bonds_accepted": 0}, {"atoms": "B6–O7", "group": "OH", "length_ang": 1.419, "bond_order": 0.9, "charge": -0.79, "hydrogen_bonds_accepted": 0, "angle_from_the_leaving_atom": 111}, {"atoms": "B6–O8", "group": "OH", "length_ang": 1.478, "bond_order": 0.73, "charge": -0.69, "hydrogen_bonds_accepted": 1, "angle_from_the_leaving_atom": 111}, {"atoms": "B6–O9", "group": "OH₂", "length_ang": 1.606, "bond_order": 0.54, "charge": -0.6, "hydrogen_bonds_accepted": 0, "angle_from_the_leaving_atom": 110}]}, {"point": "saddle 2", "what": "Between the two ends of its descents, H23 moves from O11 to O5.", "unstable_mode_per_cm": "179i", "that_mode_mostly_changes": ["O5–H23", "O11–H23"], "free_energy_at_25_C_kJ_per_mol": {"ωB97M-V": 60.6, "PBE0-D3(BJ)": 59.5, "r²SCAN-D4": 56.2, "LC-ωPBE-D3(BJ)": 58.6, "CCSD(T)": 66.5, "ωB97M-V in C-PCM": 63.3}, "energy_without_thermal_terms_by_ωB97M-V_kJ_per_mol": 11.1, "note": "By ωB97M-V, with the thermal terms, it lies under a neighbouring minimum, and so is no barrier from that side.", "centre": "B6", "centre's_charge": 0.92, "centre's_neighbours": [{"atoms": "B6–O5", "group": "O(Si), which leaves", "length_ang": 1.513, "bond_order": 0.66, "charge": -0.82, "hydrogen_bonds_accepted": 1}, {"atoms": "B6–O7", "group": "OH", "length_ang": 1.421, "bond_order": 0.88, "charge": -0.78, "hydrogen_bonds_accepted": 0, "angle_from_the_leaving_atom": 108}, {"atoms": "B6–O8", "group": "OH₂", "length_ang": 1.588, "bond_order": 0.56, "charge": -0.61, "hydrogen_bonds_accepted": 0, "angle_from_the_leaving_atom": 101}, {"atoms": "B6–O10", "group": "OH", "length_ang": 1.414, "bond_order": 0.91, "charge": -0.78, "hydrogen_bonds_accepted": 0, "angle_from_the_leaving_atom": 114}], "other_changing_bonds": [{"atoms": "O5–H23", "length_ang": 1.265, "bond_order": 0.34}, {"atoms": "O11–H23", "length_ang": 1.154, "bond_order": 0.47}], "other_imaginary_modes_counted_as_real_per_cm": ["129i", "10i"]}, {"point": "intermediate 2", "what": "an adduct", "molecules": "BSiH₈O₇⁺ + 2 H₂O", "free_energy_at_25_C_kJ_per_mol": {"ωB97M-V": 63.3, "PBE0-D3(BJ)": 62.0, "r²SCAN-D4": 60.2, "LC-ωPBE-D3(BJ)": 61.6, "CCSD(T)": 68.0, "ωB97M-V in C-PCM": 59.6}, "energy_without_thermal_terms_by_ωB97M-V_kJ_per_mol": 6.7, "centre": "B6", "centre's_charge": 0.93, "centre's_neighbours": [{"atoms": "B6–O5", "group": "OH(Si), which leaves", "length_ang": 1.573, "bond_order": 0.57, "charge": -0.77, "hydrogen_bonds_accepted": 0}, {"atoms": "B6–O7", "group": "OH", "length_ang": 1.409, "bond_order": 0.92, "charge": -0.78, "hydrogen_bonds_accepted": 0, "angle_from_the_leaving_atom": 111}, {"atoms": "B6–O8", "group": "OH", "length_ang": 1.419, "bond_order": 0.88, "charge": -0.77, "hydrogen_bonds_accepted": 0, "angle_from_the_leaving_atom": 104}, {"atoms": "B6–O10", "group": "OH₂", "length_ang": 1.532, "bond_order": 0.62, "charge": -0.59, "hydrogen_bonds_accepted": 0, "angle_from_the_leaving_atom": 105}]}, {"point": "saddle 3", "what": "Between the two ends of its descents, B6–O5 breaks and H21 moves from O10 to O11.", "unstable_mode_per_cm": "366i", "that_mode_mostly_changes": ["O10–H21", "O11–H21"], "free_energy_at_25_C_kJ_per_mol": {"ωB97M-V": 65.6, "PBE0-D3(BJ)": 62.5, "r²SCAN-D4": 59.7, "LC-ωPBE-D3(BJ)": 63.3, "CCSD(T)": 73.2, "ωB97M-V in C-PCM": 65.5}, "energy_without_thermal_terms_by_ωB97M-V_kJ_per_mol": 14.4, "centre": "B6", "centre's_charge": 0.93, "centre's_neighbours": [{"atoms": "B6–O5", "group": "OH(Si), which leaves", "length_ang": 1.702, "bond_order": 0.45, "charge": -0.79, "hydrogen_bonds_accepted": 0}, {"atoms": "B6–O7", "group": "OH", "length_ang": 1.404, "bond_order": 0.93, "charge": -0.78, "hydrogen_bonds_accepted": 0, "angle_from_the_leaving_atom": 106}, {"atoms": "B6–O8", "group": "OH", "length_ang": 1.417, "bond_order": 0.88, "charge": -0.77, "hydrogen_bonds_accepted": 1, "angle_from_the_leaving_atom": 104}, {"atoms": "B6–O10", "group": "OH", "length_ang": 1.466, "bond_order": 0.75, "charge": -0.66, "hydrogen_bonds_accepted": 1, "angle_from_the_leaving_atom": 104}], "other_changing_bonds": [{"atoms": "O10–H21", "length_ang": 1.255, "bond_order": 0.37}, {"atoms": "O11–H21", "length_ang": 1.166, "bond_order": 0.46}]}, {"point": "the products' complex", "molecules": "SiH₄O₄ + BH₃O₃ + H₃O⁺ + H₂O", "energy_without_thermal_terms_by_ωB97M-V_kJ_per_mol": -32.3, "centre": "B6", "centre's_charge": 1.01, "centre's_neighbours": [{"atoms": "B6–O5", "group": "OH(Si), which leaves", "length_ang": 3.707, "bond_order": 0, "charge": -0.9, "hydrogen_bonds_accepted": 1}, {"atoms": "B6–O7", "group": "OH", "length_ang": 1.388, "bond_order": 0.92, "charge": -0.71, "hydrogen_bonds_accepted": 1}, {"atoms": "B6–O8", "group": "OH", "length_ang": 1.357, "bond_order": 1.04, "charge": -0.75, "hydrogen_bonds_accepted": 0}, {"atoms": "B6–O10", "group": "OH", "length_ang": 1.369, "bond_order": 1.01, "charge": -0.75, "hydrogen_bonds_accepted": 0}]}], "barrier": {"range_over_the_methods_kJ_per_mol": 13.0, "that_range_as_percent_of_ωB97M-V's_barrier": 20, "by_ωB97M-V_it_runs": "from the separate reactants to saddle 3", "its_parts_by_ωB97M-V_kJ_per_mol": {"energy_in_a_vacuum": -34.3, "the_continuum": 48.7, "zero_point_energy": -1.0, "thermal_enthalpy": -1.9, "minus_T_times_entropy": 54.1}, "the_same_rise_by_the_structures'_B3LYP-D4_kJ_per_mol": 61.6, "the_same_rise_in_repeats_kJ_per_mol": {"ωB97M-V/def2-QZVPPD": 68.7, "ωB97M-V by Psi4": 66.4}}, "rates": [{"celsius": 25, "barrier_by_ωB97M-V_kJ_per_mol": 65.6, "log10_of_the_rate_per_second_with_1_mol_per_L_of_etchant": {"ωB97M-V": 1.3, "PBE0-D3(BJ)": 1.8, "r²SCAN-D4": 2.2, "LC-ωPBE-D3(BJ)": 1.7, "CCSD(T)": 0.0, "ωB97M-V in C-PCM": 1.3}, "log10_of_the_dilute_rate_constant_from_the_separate_reactants_by_ωB97M-V_L_per_mol_s": 1.3}, {"celsius": 80, "barrier_by_ωB97M-V_kJ_per_mol": 75.6, "log10_of_the_rate_per_second_with_1_mol_per_L_of_etchant": {"ωB97M-V": 1.7, "PBE0-D3(BJ)": 2.1, "r²SCAN-D4": 2.6, "LC-ωPBE-D3(BJ)": 2.0, "CCSD(T)": 0.6, "ωB97M-V in C-PCM": 1.7}}, {"celsius": 160, "barrier_by_ωB97M-V_kJ_per_mol": 90.1, "log10_of_the_rate_per_second_with_1_mol_per_L_of_etchant": {"ωB97M-V": 2.1, "PBE0-D3(BJ)": 2.5, "r²SCAN-D4": 2.8, "LC-ωPBE-D3(BJ)": 2.4, "CCSD(T)": 1.2, "ωB97M-V in C-PCM": 2.1}}], "net_reaction": {"about": "That bond's reaction with the neutral reagent, between separate molecules in the continuum with no explicit water, each at 1 mol/L but for water, which is pure. Against eight measured equilibria, ωB97M-V's net reactions are 28 kJ/mol (109%) too favourable for the four in which HF replaces a borate's OH, and 6 (47%) off on average for the rest.", "smiles": "O + OB(O)O[Si](O)(O)O >> OB(O)O + O[Si](O)(O)O", "free_energy_at_25_C_kJ_per_mol": {"ωB97M-V": -10.5, "PBE0-D3(BJ)": -11.5, "r²SCAN-D4": -11.2, "LC-ωPBE-D3(BJ)": -10.7, "CCSD(T)": -9.6, "ωB97M-V in C-PCM": -9.5}, "energy_without_thermal_terms_by_ωB97M-V_kJ_per_mol": 4.2}, "other_saddles_or_held_points": {"about": "These are the structures' own B3LYP-D4 energies, with no thermal terms, above the reactants' complex. None is on the paths above.", "list": [{"between": ["the products' complex", "an adduct"], "is_a_saddle": true, "energy_kJ_per_mol": 67.5, "changing_bonds_ang": ["O–B 1.83"]}, {"between": ["the products' complex", "intermediate 1"], "is_a_saddle": true, "energy_kJ_per_mol": 70.4, "changing_bonds_ang": ["O–B 1.94", "O–H 1.02", "O–H 1.55"]}]}, "starts_in_the_search": 9067, "doubts": ["Some of these results are doubtful; see the notes after them."], "series": ["B–OSi(OH)₃, with OH or F on the centre, in which what changes is the number of F groups on the centre", "B(OH)₂ bound to a bridge, in which what changes is the group that leaves", "B(OH)₂–OSi(OH)₃ with each etchant"], "structures_ang": {"the separate cluster": ["O 2.422 1.452 0.560", "B 1.533 0.458 0.258", "O 1.956 -0.838 0.142", "O 0.203 0.745 0.060", "Si -1.135 -0.137 -0.262", "O -1.400 -1.011 1.094", "O -0.992 -1.056 -1.603", "O -2.360 0.864 -0.652", "H 2.009 2.328 0.617", "H 2.907 -0.954 0.293", "H -2.158 -1.614 1.121", "H -0.351 -1.783 -1.606", "H -2.633 1.546 -0.021"], "the reactants' complex": ["O -0.548 1.132 1.904", "Si -1.056 1.391 0.363", "O -2.127 0.298 -0.177", "O -1.774 2.855 0.339", "O 0.316 1.357 -0.487", "B 1.132 1.179 -1.558", "O 1.407 2.160 -2.465", "O 1.727 -0.057 -1.709", "O 1.452 -0.727 2.250", "O -1.344 -2.326 -0.335", "O 1.216 -1.926 0.041", "H -1.195 1.183 2.624", "H -1.868 -0.652 -0.252", "H -2.327 3.105 -0.416", "H 0.950 2.995 -2.281", "H 2.327 -0.145 -2.466", "H 1.274 -1.294 3.017", "H 0.736 -0.048 2.245", "H 1.316 -1.462 0.972", "H -1.768 -2.890 0.334", "H -1.539 -2.748 -1.189", "H 1.460 -1.243 -0.660", "H 0.235 -2.135 -0.093"], "saddle 1": ["O -1.861 -1.792 0.402", "Si -0.367 -2.021 -0.212", "O -0.218 -3.639 -0.293", "O -0.201 -1.335 -1.714", "O 0.784 -1.334 0.680", "B 1.097 -0.110 1.299", "O 1.884 0.757 0.492", "O 1.399 -0.099 2.659", "O -0.597 0.722 1.276", "O -1.106 2.452 -0.828", "O 0.854 1.066 -1.816", "H -1.991 -0.921 0.817", "H 0.541 -4.028 -0.752", "H -0.800 -1.601 -2.431", "H 2.197 1.546 0.959", "H 0.965 -0.818 3.140", "H -0.768 1.173 2.119", "H -0.769 1.388 0.564", "H 1.386 1.005 -0.933", "H -0.966 3.406 -0.707", "H -1.989 2.365 -1.225", "H 0.449 0.145 -1.917", "H 0.077 1.674 -1.580"], "intermediate 1": ["O 2.494 1.775 -1.331", "Si 1.379 0.631 -0.996", "O 2.158 -0.767 -0.694", "O 0.426 0.536 -2.350", "O 0.388 1.069 0.185", "B -0.623 0.717 1.121", "O -1.001 1.836 1.907", "O -1.720 -0.016 0.455", "O -0.056 -0.389 2.138", "O 0.737 -2.543 0.877", "O -2.130 0.446 -1.894", "H 3.248 1.887 -0.733", "H 1.687 -1.473 -0.196", "H 0.808 0.262 -3.198", "H -1.719 1.641 2.525", "H -2.511 -0.141 1.002", "H 0.235 -1.258 1.710", "H 0.682 -0.064 2.683", "H -1.177 0.515 -2.226", "H 0.019 -3.041 0.450", "H 1.242 -3.198 1.388", "H -2.017 0.259 -0.796", "H -2.549 1.315 -2.028"], "saddle 2": ["O -2.694 -0.737 0.666", "Si -1.456 -0.760 -0.390", "O -0.579 -2.142 -0.276", "O -2.027 -0.501 -1.889", "O -0.393 0.485 -0.171", "B 0.230 0.879 1.150", "O -0.234 -0.024 2.145", "O 1.766 0.637 0.832", "O 2.136 -1.794 0.161", "O 0.066 2.245 1.480", "O 0.330 1.912 -1.985", "H -2.441 -0.712 1.605", "H -0.997 -2.962 0.030", "H -2.495 -1.201 -2.367", "H -0.249 0.378 3.024", "H 2.345 0.886 1.573", "H 1.986 -0.336 0.563", "H 1.210 -2.059 -0.045", "H 2.628 -1.896 -0.669", "H 0.422 2.845 0.810", "H 0.909 1.424 -2.600", "H -0.434 2.223 -2.505", "H -0.030 1.210 -1.142"], "intermediate 2": ["O -1.144 -1.905 -0.357", "Si 0.106 -1.234 -1.161", "O 1.318 -2.305 -1.222", "O -0.249 -0.687 -2.645", "O 0.565 0.053 -0.187", "B -0.138 1.454 -0.057", "O 0.813 2.494 -0.089", "O -1.184 1.398 -1.015", "O -2.145 -0.538 1.834", "O -0.725 1.475 1.358", "O 2.529 -0.123 1.320", "H -1.652 -2.632 -0.751", "H 2.095 -2.139 -1.777", "H -0.765 0.143 -2.639", "H 1.216 2.592 -0.963", "H -1.573 2.266 -1.191", "H -0.071 1.585 2.071", "H -1.916 -1.130 1.080", "H -3.093 -0.352 1.745", "H -1.346 0.659 1.591", "H 2.573 -0.984 1.769", "H 3.367 -0.041 0.836", "H 1.418 -0.048 0.448"], "saddle 3": ["O -1.319 -0.053 -1.722", "Si -0.091 0.973 -1.361", "O -0.663 2.487 -1.421", "O 1.205 0.822 -2.327", "O 0.319 0.552 0.192", "B 1.166 -0.849 0.657", "O 2.148 -0.411 1.560", "O 1.596 -1.408 -0.572", "O -0.477 1.875 2.204", "O 0.148 -1.662 1.330", "O -1.881 -1.984 0.053", "H -1.891 -2.869 -0.353", "H -0.056 3.243 -1.390", "H 1.741 0.027 -2.141", "H 2.889 0.027 1.117", "H 1.012 -2.101 -0.911", "H -1.788 -1.322 -0.689", "H -0.014 1.115 0.993", "H 0.023 2.699 2.327", "H -0.039 -1.377 2.239", "H -0.918 -1.866 0.701", "H -1.405 2.153 2.123", "H -1.707 -0.072 -2.611"], "the products' complex": ["O -1.352 0.457 -3.410", "Si -0.338 0.249 -2.156", "O -0.042 1.679 -1.379", "O 0.978 -0.410 -2.845", "O -0.862 -0.743 -0.970", "B 1.833 -1.364 1.498", "O 1.531 -0.076 1.917", "O 1.136 -1.966 0.501", "O -2.445 0.218 1.060", "O 2.861 -2.008 2.132", "O -0.266 1.632 1.220", "H -1.156 1.152 1.292", "H 0.195 2.480 -1.872", "H 1.700 -0.727 -2.281", "H 2.097 0.244 2.638", "H 0.415 -1.453 0.074", "H -0.132 1.775 0.229", "H -3.276 0.687 0.878", "H -1.532 -0.439 -0.311", "H 3.021 -2.902 1.793", "H 0.446 0.958 1.506", "H -2.645 -0.409 1.775", "H -2.167 0.968 -3.290"]}, "notes_on_the_results": {"doubts": ["For saddle 2: a further imaginary mode of 129i cm⁻¹ remained, though it was pushed along that mode and relaxed again."]}, "run_times": ["search by a learned potential (OrbMol-v2) plus a model of solvation, 3 runs (10 to 23 atoms): 163 to 998 s each on 16 vCPUs (AMD EPYC).", "convergence of saddles, with the descents to their ends, by B3LYP-D4 in C-PCM water, in PySCF, 7 runs (23 atoms): 249 to 4,055 s each on 8 vCPUs (AMD EPYC).", "relaxation of the lowest candidates by B3LYP-D4 in C-PCM water, in PySCF, 5 runs (23 atoms): 108 to 435 s each on 8 vCPUs (AMD EPYC).", "vibrations by B3LYP-D4 in C-PCM water, in PySCF, 8 runs (13 to 23 atoms): 165 to 726 s each on 16 vCPUs (AMD EPYC, Intel Xeon).", "def2-TZVPD single points in PySCF, in four functionals in SMD water, and in ωB97M-V also in C-PCM and a vacuum, 15 runs (3 to 23 atoms): 18 to 840 s each on 4 vCPUs (AMD EPYC, Intel Xeon).", "relaxation of the lowest candidates by B3LYP-D4 in C-PCM water, in PySCF, 5 runs (3 to 13 atoms): 17 to 233 s each on 4 vCPUs (AMD EPYC, Intel Xeon).", "vibrations by B3LYP-D4 in C-PCM water, in PySCF, 4 runs (3 to 10 atoms): 7 to 80 s each on 4 vCPUs (AMD EPYC).", "search by a learned potential (OrbMol-v2) plus a model of solvation, 3 runs (3 to 9 atoms): 10 to 208 s each on 4 vCPUs (AMD EPYC).", "ωB97M-V/def2-QZVPPD single point in SMD water, in PySCF, 7 runs (23 atoms): 244 to 430 s each on 8 vCPUs (AMD EPYC, Intel Xeon).", "ωB97M-V/def2-QZVPPD single point in SMD water, in PySCF, 2 runs (10 to 13 atoms): 38 to 142 s each on 4 vCPUs (AMD EPYC, Intel Xeon)."]}